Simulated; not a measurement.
{"material": "amorphous SiO₂/largely crystalline HfO₂ with an oxide layer of 75% Ga and 25% Be", "family": "dipole layers between amorphous silica and largely crystalline hafnia", "design": {"dopant": "Be", "codopant": "Ga", "share": 75}, "added_cations_1e14_per_cm2": {"Be": 1.81, "Ga": 5.44}, "method": "Learned potentials made this structure. NEP89 quenched the two films, and PET-MAD relaxed them, and then, with every mass set to 25 u, melted the middle of the stack at 5000 K, held it at 3200 K for 4.5 ps, cooled it to 1400 K in 9 ps and then to 100 K, and relaxed it. r²SCAN at 500 eV (PAW, Γ point, dipole correction) then relaxed it for up to 12 steps, towards 0.12 eV/Å. Atoms tagged 0 stayed where the potentials put them, and those tagged 2 moved as one body. The undoped stacks' and crystalline oxides' values were calculated beforehand in the DFT code, with the same PAW files. A threshold shift is the vacuum step of a blank, which is the same stack with a layer of HfO₂, less this stack's.", "check_against_measurements": "This method missed its check: for six elements, differences between mean shifts were 0.32 V off, where 0.25 was allowed and predicting no change gives 0.44. That supports a large change's direction, and not its size. The other quantities are unchecked. No measured shift was compared for Be. No measured shift was compared for Ga.", "limits": "There is no silicon channel, gate metal or fixed charge, and the layer was put at the interface by hand. The potentials have no explicit long-range electrostatics. PET-MAD's energies favour large dipoles more than r²SCAN's do, so it probably exaggerates differences between layers. The slab's free faces can set its gap. The melt's height is fixed by an assumed volume for each oxide, which the added thickness mostly repeats.", "note": "This is one small glass. Its step scatters from glass to glass by 0.6 to 1.2 V, depending on the layer, so only the mean of many is a prediction. A state's shares are as the DFT code divides it among the atoms, and another division would give other shares.", "zero_of_the_shifts": "The blank only adds HfO₂ to HfO₂, which should shift nothing, yet its vacuum step lies 0.26 ± 0.05 V from that of the stack with no layer, for an unknown cause. So the zero of these shifts is unsure by about that much, and those from the blank were mostly more negative than the measured ones.", "threshold_shift_of_all_cells_V": {"mean": 0.163, "standard_error": 0.08, "cells": 128, "mean_from_the_stack_with_no_layer": 0.428}, "r2SCAN": {"vacuum_step_hafnia_less_silica_eV": -1.361, "slab_gap_eV": 4.069, "highest_filled_state_shares": {"Si": 0.0, "O": 0.94, "Hf": 0.01, "Be": 0.0, "Ga": 0.05}, "lowest_empty_state_shares": {"Si": 0.03, "O": 0.53, "Hf": 0.09, "Be": 0.02, "Ga": 0.34}, "threshold_shift_V": -0.112, "largest_force_left_eV_per_angstrom": 0.114, "dopants": {"Be": {"effective_coordination_number": 3.33, "oxygen_bond_angstrom": 1.587, "share_of_its_oxygens_on_Si": 0.67, "share_of_its_oxygens_on_Hf": 0.17}, "Ga": {"effective_coordination_number": 3.82, "oxygen_bond_angstrom": 1.859, "share_of_its_oxygens_on_Si": 0.35, "share_of_its_oxygens_on_Hf": 0.47}}, "Si_O_Si_bridges": 44, "oxygens_on_one_Si": 8, "O_O_bonds": 0}, "structure_from_the_learned_potentials": {"cell_angstrom": [10.5, 10.5, 28.0], "elements": "Si Si O O O O O Si O O Si O O O Si O O O Si O O Si Si O O O O Si O O O O Si O Si O Si O Si O O O O O Si O Si Si Si O O Si Si O O O O O O Si O O O O O Si O Si Si O Si O O O O Hf O Hf Hf Hf O O O O O O Hf Hf Hf O O O Hf Hf Hf O O O O O Hf O O O O Hf Hf O O Hf O Hf O O O Hf Hf O O O Hf Hf O O Hf O Hf Hf O Hf O Hf O O O O O O O O O O O O Be O Be O Ga O O O O Ga O Ga O O O Ga Ga Ga O", "tags": "0001110101000000110010010001101100011110110111111000000001011011000101102221221221121121121221121121222211112222121212121211112221221111111122221111111111111111111", "positions_angstrom": [[7.484, 8.54, 6.089], [7.099, 0.85, 6.077], [1.597, 6.34, 5.746], [3.181, 9.867, 12.543], [6.911, 2.393, 14.429], [8.272, 9.803, 11.3], [4.735, 9.194, 8.755], [3.794, 9.816, 11.071], [6.748, 2.186, 5.211], [0.308, 0.568, 11.189], [2.865, 2.581, 6.214], [6.34, 3.605, 7.322], [8.898, 7.745, 6.136], [1.711, 3.65, 5.777], [1.023, 4.974, 6.388], [5.766, 0.5, 6.977], [5.946, 3.375, 12.007], [8.57, 4.013, 13.283], [5.43, 6.338, 5.852], [4.28, 2.982, 5.574], [5.402, 9.433, 11.29], [6.027, 9.98, 8.228], [9.657, 0.68, 7.908], [7.798, 2.797, 10.092], [5.428, 6.012, 7.468], [2.886, 7.628, 7.703], [1.308, 4.886, 7.99], [5.994, 2.151, 13.138], [0.98, 6.168, 10.429], [9.919, 5.189, 6.196], [6.673, 0.253, 9.496], [1.18, 6.968, 12.981], [6.574, 5.019, 8.104], [10.076, 2.051, 8.702], [5.82, 3.424, 5.781], [3.698, 0.685, 10.142], [6.749, 10.339, 11.083], [6.647, 1.011, 12.168], [0.233, 6.949, 11.662], [6.456, 7.503, 5.423], [10.243, 3.076, 11.28], [9.646, 4.616, 9.344], [7.07, 8.876, 7.637], [10.384, 8.43, 11.142], [6.252, 3.396, 10.414], [6.408, 4.861, 9.7], [0.767, 6.045, 14.261], [1.096, 2.01, 11.388], [9.787, 9.862, 10.688], [3.097, 2.569, 7.813], [2.08, 8.963, 5.617], [1.762, 10.338, 6.448], [2.645, 7.499, 6.099], [8.332, 1.097, 7.097], [2.472, 10.2, 7.891], [7.482, 9.965, 5.277], [10.321, 6.966, 8.147], [2.834, 8.774, 10.204], [4.007, 6.961, 5.409], [0.361, 5.673, 9.036], [9.494, 5.946, 12.121], [2.395, 1.121, 5.693], [9.613, 10.041, 9.072], [4.892, 2.826, 9.7], [0.201, 0.15, 6.777], [9.241, 6.435, 7.026], [7.943, 5.784, 7.717], [9.378, 3.093, 9.792], [3.154, 8.936, 8.625], [2.048, 2.551, 10.166], [3.436, 2.135, 9.399], [5.884, 4.93, 5.125], [5.535, 4.247, 20.859], [5.537, 7.748, 20.852], [8.062, 0.754, 21.053], [0.077, 7.77, 18.715], [8.06, 7.752, 21.05], [4.278, 0.747, 22.436], [5.256, 0.815, 18.702], [9.528, 4.25, 22.448], [2.808, 7.744, 21.043], [6.378, 8.002, 17.099], [4.085, 6.132, 18.76], [0.288, 0.76, 20.855], [0.999, 4.147, 17.092], [1.41, 9.546, 19.209], [4.28, 4.245, 22.442], [7.984, 2.397, 17.346], [2.601, 9.678, 17.332], [5.568, 2.499, 22.816], [7.05, 5.884, 15.167], [0.284, 4.247, 20.865], [9.528, 7.75, 22.437], [7.88, 6.099, 17.376], [10.344, 4.306, 18.779], [3.129, 2.493, 22.871], [1.288, 0.718, 17.232], [9.346, 2.465, 18.877], [0.32, 9.502, 22.799], [6.615, 0.721, 17.242], [1.697, 9.498, 21.332], [0.286, 7.746, 20.854], [2.812, 0.75, 21.046], [3.13, 9.495, 22.857], [1.382, 5.89, 19.079], [10.488, 0.71, 18.767], [5.158, 4.228, 18.712], [6.271, 4.191, 17.004], [8.379, 6.005, 22.87], [9.532, 0.751, 22.44], [5.539, 0.757, 20.857], [1.692, 2.497, 21.345], [0.559, 4.446, 13.757], [5.568, 9.498, 22.804], [3.647, 4.159, 17.239], [6.944, 6.0, 21.341], [2.582, 2.453, 17.553], [8.06, 4.251, 21.062], [4.467, 3.989, 14.199], [3.13, 6.0, 22.868], [5.279, 7.713, 18.831], [6.947, 9.502, 21.34], [1.368, 2.509, 19.2], [9.363, 6.107, 18.943], [7.908, 9.538, 17.658], [6.658, 2.557, 19.092], [4.277, 7.745, 22.431], [1.692, 5.995, 21.344], [8.381, 9.501, 22.868], [2.523, 5.883, 17.231], [0.319, 6.002, 22.816], [6.944, 2.501, 21.347], [1.633, 7.823, 17.333], [9.074, 0.622, 17.217], [6.645, 9.499, 19.25], [4.135, 9.343, 18.635], [6.676, 6.027, 19.062], [8.788, 4.345, 17.354], [9.375, 9.463, 19.086], [2.114, 2.522, 15.444], [8.38, 2.5, 22.875], [5.568, 5.999, 22.808], [0.32, 2.497, 22.818], [2.809, 4.246, 21.059], [8.311, 2.938, 14.343], [5.787, 8.958, 14.21], [9.894, 4.315, 12.517], [4.111, 2.522, 19.073], [5.145, 8.006, 15.569], [9.298, 2.666, 15.487], [1.9, 5.972, 15.354], [1.872, 2.215, 12.752], [4.418, 6.417, 16.086], [0.478, 3.377, 15.368], [3.575, 9.227, 15.589], [8.405, 5.731, 13.935], [8.985, 7.833, 17.205], [4.57, 1.422, 13.666], [3.826, 0.901, 17.232], [4.305, 9.999, 13.96], [5.363, 4.882, 15.471], [3.182, 2.714, 13.964], [9.803, 6.431, 14.875]]}, "structure_after_r2SCAN": {"cell_angstrom": [10.5, 10.5, 28.0], "elements": "Si Si O O O O O Si O O Si O O O Si O O O Si O O Si Si O O O O Si O O O O Si O Si O Si O Si O O O O O Si O Si Si Si O O Si Si O O O O O O Si O O O O O Si O Si Si O Si O O O O Hf O Hf Hf Hf O O O O O O Hf Hf Hf O O O Hf Hf Hf O O O O O Hf O O O O Hf Hf O O Hf O Hf O O O Hf Hf O O O Hf Hf O O Hf O Hf Hf O Hf O Hf O O O O O O O O O O O O Be O Be O Ga O O O O Ga O Ga O O O Ga Ga Ga O", "tags": "0001110101000000110010010001101100011110110111111000000001011011000101102221221221121121121221121121222211112222121212121211112221221111111122221111111111111111111", "positions_angstrom": [[7.484, 8.54, 6.089], [7.099, 0.85, 6.077], [1.597, 6.34, 5.746], [3.13, 9.989, 12.493], [6.918, 2.504, 14.376], [8.249, 9.837, 11.317], [4.735, 9.194, 8.755], [3.772, 9.862, 11.044], [6.748, 2.186, 5.211], [0.265, 0.603, 11.154], [2.865, 2.581, 6.214], [6.34, 3.605, 7.322], [8.898, 7.745, 6.136], [1.711, 3.65, 5.777], [1.023, 4.974, 6.388], [5.766, 0.5, 6.977], [5.972, 3.437, 11.966], [8.539, 4.112, 13.122], [5.43, 6.338, 5.852], [4.28, 2.982, 5.574], [5.371, 9.471, 11.284], [6.027, 9.98, 8.228], [9.657, 0.68, 7.908], [7.785, 2.804, 10.034], [5.428, 6.012, 7.468], [2.886, 7.628, 7.703], [1.308, 4.886, 7.99], [5.999, 2.23, 13.091], [1.021, 6.175, 10.388], [9.919, 5.189, 6.196], [6.665, 0.261, 9.493], [1.14, 7.114, 12.868], [6.574, 5.019, 8.104], [10.076, 2.051, 8.702], [5.82, 3.424, 5.781], [3.705, 0.712, 10.098], [6.723, 10.367, 11.085], [6.63, 1.067, 12.139], [0.223, 7.014, 11.545], [6.456, 7.503, 5.423], [10.226, 3.108, 11.226], [9.635, 4.631, 9.316], [7.07, 8.876, 7.637], [10.364, 8.469, 11.002], [6.253, 3.421, 10.379], [6.413, 4.892, 9.696], [0.74, 6.153, 14.114], [1.065, 2.039, 11.332], [9.741, 9.906, 10.66], [3.097, 2.569, 7.813], [2.08, 8.963, 5.617], [1.762, 10.338, 6.448], [2.645, 7.499, 6.099], [8.332, 1.097, 7.097], [2.472, 10.2, 7.891], [7.482, 9.965, 5.277], [10.321, 6.966, 8.147], [2.824, 8.798, 10.2], [4.007, 6.961, 5.409], [0.36, 5.673, 9.021], [9.464, 6.034, 11.978], [2.395, 1.121, 5.693], [9.55, 10.051, 9.052], [4.88, 2.86, 9.695], [0.201, 0.15, 6.777], [9.241, 6.435, 7.026], [7.943, 5.784, 7.717], [9.362, 3.108, 9.752], [3.154, 8.936, 8.625], [2.028, 2.565, 10.12], [3.433, 2.161, 9.386], [5.884, 4.93, 5.125], [5.432, 4.42, 20.602], [5.435, 7.921, 20.595], [7.96, 0.927, 20.796], [-0.009, 7.941, 18.457], [7.957, 7.925, 20.793], [4.176, 0.92, 22.179], [5.187, 0.961, 18.449], [9.426, 4.423, 22.191], [2.706, 7.918, 20.786], [6.346, 8.139, 16.877], [3.997, 6.299, 18.56], [0.185, 0.934, 20.598], [0.937, 4.315, 16.873], [1.319, 9.714, 18.954], [4.177, 4.419, 22.185], [7.901, 2.555, 17.078], [2.517, 9.834, 17.111], [5.466, 2.673, 22.559], [6.993, 6.066, 14.92], [0.182, 4.421, 20.608], [9.426, 7.924, 22.18], [7.825, 6.275, 17.132], [10.246, 4.466, 18.527], [3.026, 2.666, 22.614], [1.217, 0.884, 16.995], [9.252, 2.631, 18.608], [0.218, 9.675, 22.542], [6.536, 0.881, 16.992], [1.594, 9.671, 21.075], [0.184, 7.92, 20.597], [2.71, 0.924, 20.789], [3.027, 9.669, 22.6], [1.282, 6.063, 18.846], [10.397, 0.884, 18.509], [5.092, 4.387, 18.474], [6.207, 4.356, 16.764], [8.276, 6.179, 22.613], [9.429, 0.925, 22.183], [5.437, 0.931, 20.6], [1.59, 2.671, 21.088], [0.56, 4.564, 13.564], [5.465, 9.672, 22.547], [3.582, 4.324, 17.038], [6.842, 6.173, 21.084], [2.53, 2.608, 17.353], [7.957, 4.424, 20.805], [4.423, 4.164, 13.994], [3.027, 6.174, 22.611], [5.204, 7.863, 18.584], [6.844, 9.675, 21.083], [1.269, 2.68, 18.96], [9.271, 6.28, 18.684], [7.846, 9.702, 17.404], [6.577, 2.725, 18.835], [4.175, 7.918, 22.174], [1.59, 6.168, 21.087], [8.279, 9.674, 22.611], [2.46, 6.04, 17.043], [0.216, 6.176, 22.559], [6.842, 2.675, 21.09], [1.557, 7.978, 17.094], [8.997, 0.778, 16.963], [6.562, 9.667, 18.992], [4.05, 9.485, 18.401], [6.596, 6.186, 18.817], [8.714, 4.512, 17.087], [9.286, 9.632, 18.842], [2.108, 2.687, 15.276], [8.278, 2.673, 22.618], [5.466, 6.172, 22.551], [0.218, 2.67, 22.562], [2.706, 4.42, 20.802], [8.314, 3.049, 14.182], [5.793, 9.163, 14.078], [9.881, 4.396, 12.39], [4.041, 2.672, 18.843], [5.13, 8.141, 15.371], [9.318, 2.781, 15.291], [1.911, 6.086, 15.154], [1.841, 2.259, 12.686], [4.389, 6.574, 15.909], [0.469, 3.509, 15.173], [3.549, 9.33, 15.426], [8.374, 5.846, 13.736], [8.944, 8.01, 16.942], [4.558, 1.562, 13.601], [3.755, 1.046, 16.999], [4.282, 10.165, 13.872], [5.317, 5.062, 15.252], [3.171, 2.871, 13.811], [9.77, 6.488, 14.731]]}, "run_times": ["melt and quench of 2 cells with the learned potential PET-MAD, 64 runs (163 atoms): 2,956 to 6,486 s each on 4 vCPUs (AMD EPYC).", "r²SCAN relaxation, 128 runs (163 atoms): 114 to 1,093 s each on 16 vCPUs (AMD EPYC, Intel Xeon).", "HSE06 single point, 4 runs (163 atoms): 380 to 1,127 s each on 16 vCPUs (AMD EPYC, Intel Xeon)."]}